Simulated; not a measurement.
{"material": "amorphous SiO₂/largely crystalline HfO₂ with an oxide layer of 75% Mg and 25% Sr", "family": "dipole layers between amorphous silica and largely crystalline hafnia", "design": {"dopant": "Sr", "codopant": "Mg", "share": 75}, "added_cations_1e14_per_cm2": {"Mg": 5.44, "Sr": 1.81}, "method": "Learned potentials made this structure. NEP89 quenched the two films, and PET-MAD relaxed them, and then, with every mass set to 25 u, melted the middle of the stack at 5000 K, held it at 3200 K for 4.5 ps, cooled it to 1400 K in 9 ps and then to 100 K, and relaxed it. r²SCAN at 500 eV (PAW, Γ point, dipole correction) then relaxed it for up to 12 steps, towards 0.12 eV/Å. Atoms tagged 0 stayed where the potentials put them, and those tagged 2 moved as one body. The undoped stacks' and crystalline oxides' values were calculated beforehand in the DFT code, with the same PAW files. A threshold shift is the vacuum step of a blank, which is the same stack with a layer of HfO₂, less this stack's.", "check_against_measurements": "This method missed its check: for six elements, differences between mean shifts were 0.32 V off, where 0.25 was allowed and predicting no change gives 0.44. That supports a large change's direction, and not its size. The other quantities are unchecked. Measured with Sr alone, in other stacks: the most negative of five caps of unknown dose (Kirsch et al., Applied Physics Letters, 2008), whose shifts were 0.25 to 0.6 V in size (Sivasubramani et al., VLSI Symposium 2007).", "limits": "There is no silicon channel, gate metal or fixed charge, and the layer was put at the interface by hand. The potentials have no explicit long-range electrostatics. PET-MAD's energies favour large dipoles more than r²SCAN's do, so it probably exaggerates differences between layers. The slab's free faces can set its gap. The melt's height is fixed by an assumed volume for each oxide, which the added thickness mostly repeats.", "note": "This is one small glass. Its step scatters from glass to glass by 0.6 to 1.2 V, depending on the layer, so only the mean of many is a prediction. A state's shares are as the DFT code divides it among the atoms, and another division would give other shares.", "zero_of_the_shifts": "The blank only adds HfO₂ to HfO₂, which should shift nothing, yet its vacuum step lies 0.26 ± 0.05 V from that of the stack with no layer, for an unknown cause. So the zero of these shifts is unsure by about that much, and those from the blank were mostly more negative than the measured ones.", "threshold_shift_of_all_cells_V": {"mean": -0.595, "standard_error": 0.08, "cells": 128, "mean_from_the_stack_with_no_layer": -0.33}, "r2SCAN": {"vacuum_step_hafnia_less_silica_eV": -1.997, "slab_gap_eV": 3.656, "highest_filled_state_shares": {"O": 0.95, "Si": 0.04, "Hf": 0.0, "Sr": 0.0, "Mg": 0.01}, "lowest_empty_state_shares": {"O": 0.4, "Si": 0.0, "Hf": 0.6, "Sr": 0.0, "Mg": 0.0}, "threshold_shift_V": 0.172, "largest_force_left_eV_per_angstrom": 0.06, "dopants": {"Mg": {"effective_coordination_number": 4.5, "oxygen_bond_angstrom": 2.025, "share_of_its_oxygens_on_Si": 0.5, "share_of_its_oxygens_on_Hf": 0.65}, "Sr": {"effective_coordination_number": 4.21, "oxygen_bond_angstrom": 2.464, "share_of_its_oxygens_on_Si": 1.0, "share_of_its_oxygens_on_Hf": 0.12}}, "Si_O_Si_bridges": 39, "oxygens_on_one_Si": 18, "O_O_bonds": 0}, "structure_from_the_learned_potentials": {"cell_angstrom": [10.5, 10.5, 28.0], "elements": "O Si O O O O O O Si Si O O O Si O O O Si O O Si O O O Si Si O Si Si Si Si O O O O O O Si Si O Si O Si O O O O O Si Si O O O Si O O O Si O O Si O Si O O Si Si O O O O O Hf O O O Hf O O O O O O O O O Hf O Hf O O O O O O O Hf O O O O O Hf O Hf O O O Hf O Hf Hf Hf O O O Hf O Hf Hf O O O Hf Hf O Hf O Hf O O Hf O O O Hf O Hf Hf Hf O Hf O O O O Sr Mg O O Mg Sr O Mg Mg O O Mg Mg O", "tags": "1100001100011111010100011011000110001000100101011100010010010101011010002121112222112222121221221112211112122222121211112112212221221111121221111111111111111111", "positions_angstrom": [[8.116, 6.79, 11.903], [0.774, 1.221, 9.508], [7.84, 9.416, 5.844], [8.157, 5.403, 7.633], [1.144, 0.239, 6.09], [3.814, 4.537, 5.831], [6.446, 8.782, 10.5], [6.53, 0.894, 9.974], [5.002, 1.686, 6.366], [2.759, 5.348, 6.794], [5.724, 2.92, 5.62], [10.494, 8.822, 12.934], [4.158, 9.95, 9.895], [2.964, 9.875, 11.009], [0.995, 4.236, 14.13], [3.311, 4.414, 11.691], [7.448, 3.324, 9.141], [9.324, 6.745, 10.824], [1.737, 1.59, 8.212], [5.42, 8.554, 13.623], [8.158, 5.497, 6.005], [0.932, 2.723, 5.892], [3.029, 6.828, 6.212], [9.228, 5.302, 9.923], [1.083, 7.807, 12.358], [9.995, 9.21, 8.896], [9.652, 8.242, 10.179], [9.887, 4.158, 14.449], [6.322, 9.556, 6.41], [4.019, 7.942, 6.828], [8.679, 4.283, 8.683], [5.221, 5.604, 10.207], [5.758, 4.491, 12.672], [1.177, 5.092, 6.692], [6.14, 9.698, 8.028], [0.122, 8.522, 5.847], [3.402, 9.559, 15.031], [4.744, 5.787, 8.69], [5.435, 4.437, 6.074], [9.903, 0.354, 8.945], [4.832, 4.398, 11.323], [5.652, 0.36, 5.749], [0.051, 3.935, 6.47], [9.661, 2.903, 15.474], [9.838, 3.474, 7.865], [5.366, 0.628, 14.266], [8.956, 8.503, 7.883], [1.751, 0.336, 10.492], [4.434, 9.842, 13.793], [6.118, 2.334, 9.31], [4.578, 7.365, 8.264], [5.369, 8.294, 5.996], [9.338, 4.465, 5.516], [9.44, 9.866, 13.623], [8.583, 6.984, 5.605], [2.973, 9.179, 6.737], [0.116, 2.365, 10.4], [1.333, 9.26, 6.694], [5.412, 1.902, 7.911], [9.693, 5.626, 15.194], [9.041, 8.372, 6.262], [8.746, 4.385, 17.373], [1.845, 1.586, 6.593], [6.82, 2.619, 18.49], [5.596, 4.886, 7.637], [5.191, 1.728, 15.425], [5.807, 9.886, 9.619], [3.397, 1.702, 6.183], [1.737, 7.098, 13.639], [3.217, 5.222, 8.376], [0.969, 8.95, 8.251], [6.674, 5.241, 5.376], [6.739, 7.776, 22.198], [9.017, 9.413, 15.127], [0.195, 6.038, 22.571], [1.608, 7.01, 16.988], [8.369, 9.473, 17.039], [9.505, 2.424, 18.867], [2.637, 9.534, 22.618], [5.442, 9.526, 22.567], [2.956, 4.279, 20.794], [0.236, 4.29, 20.608], [4.345, 9.7, 18.848], [3.906, 2.712, 15.236], [2.638, 6.028, 22.612], [8.212, 0.78, 20.807], [6.738, 0.777, 22.194], [7.884, 9.53, 22.624], [0.108, 4.139, 18.427], [0.242, 0.781, 20.611], [6.822, 6.002, 18.2], [0.188, 2.541, 22.562], [2.962, 0.779, 20.803], [6.705, 5.797, 15.01], [5.492, 7.771, 20.609], [8.214, 7.784, 20.813], [3.25, 9.727, 17.018], [7.171, 0.62, 16.936], [6.91, 9.452, 18.754], [5.485, 4.276, 20.602], [2.632, 2.533, 22.613], [4.609, 0.92, 16.84], [5.855, 0.732, 18.54], [9.645, 9.545, 18.869], [3.023, 2.793, 17.285], [0.244, 7.795, 20.618], [1.519, 2.553, 18.73], [8.208, 4.285, 20.801], [4.076, 6.028, 21.085], [7.879, 2.53, 22.613], [9.326, 6.034, 21.097], [1.488, 4.282, 22.191], [1.648, 5.916, 15.162], [5.491, 0.772, 20.606], [1.636, 9.491, 18.243], [5.441, 6.022, 22.563], [5.746, 7.812, 18.437], [9.708, 0.783, 16.916], [0.362, 7.797, 18.411], [8.087, 6.163, 16.487], [5.437, 2.529, 22.56], [6.477, 2.725, 15.635], [4.319, 7.917, 16.994], [1.494, 7.784, 22.201], [1.488, 0.783, 22.196], [4.362, 6.094, 19.03], [4.077, 9.529, 21.09], [7.884, 6.027, 22.622], [9.322, 2.534, 21.088], [10.117, 6.001, 19.029], [0.194, 9.542, 22.582], [4.072, 2.53, 21.083], [4.269, 2.5, 18.95], [9.372, 7.634, 17.12], [6.895, 7.997, 16.597], [8.239, 2.382, 16.944], [8.149, 9.99, 12.671], [6.734, 4.278, 22.19], [0.518, 0.776, 18.46], [9.33, 9.534, 21.102], [2.962, 7.782, 20.806], [5.725, 4.329, 18.59], [1.901, 1.042, 16.702], [1.681, 4.389, 17.024], [10.175, 0.815, 13.63], [5.202, 3.054, 10.407], [1.102, 4.205, 11.573], [0.362, 1.302, 15.334], [3.629, 5.899, 15.241], [2.19, 8.453, 11.345], [5.293, 7.376, 15.222], [8.608, 1.705, 11.778], [3.64, 10.289, 12.443], [7.464, 5.309, 13.093], [5.028, 4.439, 14.822], [8.977, 4.001, 13.127], [4.47, 4.327, 17.111], [6.986, 8.5, 12.246], [3.4, 6.081, 17.314], [0.29, 6.553, 11.584]]}, "structure_after_r2SCAN": {"cell_angstrom": [10.5, 10.5, 28.0], "elements": "O Si O O O O O O Si Si O O O Si O O O Si O O Si O O O Si Si O Si Si Si Si O O O O O O Si Si O Si O Si O O O O O Si Si O O O Si O O O Si O O Si O Si O O Si Si O O O O O Hf O O O Hf O O O O O O O O O Hf O Hf O O O O O O O Hf O O O O O Hf O Hf O O O Hf O Hf Hf Hf O O O Hf O Hf Hf O O O Hf Hf O Hf O Hf O O Hf O O O Hf O Hf Hf Hf O Hf O O O O Sr Mg O O Mg Sr O Mg Mg O O Mg Mg O", "tags": "1100001100011111010100011011000110001000100101011100010010010101011010002121112222112222121221221112211112122222121211112112212221221111121221111111111111111111", "positions_angstrom": [[8.343, 6.776, 11.852], [0.786, 1.191, 9.49], [7.84, 9.416, 5.844], [8.157, 5.403, 7.633], [1.144, 0.239, 6.09], [3.814, 4.537, 5.831], [6.357, 8.796, 10.49], [6.571, 0.91, 9.966], [5.002, 1.686, 6.366], [2.759, 5.348, 6.794], [5.724, 2.92, 5.62], [10.864, 8.832, 12.599], [4.175, 10.087, 9.652], [3.051, 9.852, 10.785], [1.425, 4.21, 13.67], [3.579, 4.503, 11.903], [7.448, 3.324, 9.141], [9.502, 6.701, 10.743], [1.737, 1.59, 8.212], [5.723, 8.466, 13.339], [8.158, 5.497, 6.005], [0.932, 2.723, 5.892], [3.029, 6.828, 6.212], [9.308, 5.271, 9.878], [1.384, 7.752, 12.051], [9.995, 9.21, 8.896], [9.708, 8.215, 10.146], [10.361, 4.124, 14.106], [6.322, 9.556, 6.41], [4.019, 7.942, 6.828], [8.679, 4.283, 8.683], [5.291, 5.608, 10.177], [6.146, 4.353, 12.466], [1.177, 5.092, 6.692], [6.14, 9.698, 8.028], [0.122, 8.522, 5.847], [3.725, 9.512, 14.701], [4.744, 5.787, 8.69], [5.435, 4.437, 6.074], [9.903, 0.354, 8.945], [5.013, 4.391, 11.291], [5.652, 0.36, 5.749], [0.051, 3.935, 6.47], [10.263, 2.875, 15.163], [9.838, 3.474, 7.865], [5.715, 0.533, 13.793], [8.956, 8.503, 7.883], [1.767, 0.298, 10.452], [4.73, 9.743, 13.447], [6.123, 2.326, 9.29], [4.578, 7.365, 8.264], [5.369, 8.294, 5.996], [9.338, 4.465, 5.516], [9.776, 9.836, 13.271], [8.583, 6.984, 5.605], [2.973, 9.179, 6.737], [0.176, 2.371, 10.356], [1.333, 9.26, 6.694], [5.412, 1.902, 7.911], [10.197, 5.58, 14.865], [9.041, 8.372, 6.262], [9.191, 4.298, 16.98], [1.845, 1.586, 6.593], [7.344, 2.543, 18.039], [5.596, 4.886, 7.637], [5.647, 1.616, 14.979], [5.821, 9.93, 9.584], [3.397, 1.702, 6.183], [2.133, 7.117, 13.308], [3.217, 5.222, 8.376], [0.969, 8.95, 8.251], [6.674, 5.241, 5.376], [7.319, 7.696, 21.755], [9.368, 9.279, 14.732], [0.775, 5.958, 22.128], [2.123, 6.959, 16.562], [8.875, 9.397, 16.662], [10.04, 2.332, 18.415], [3.217, 9.454, 22.176], [6.022, 9.445, 22.125], [3.536, 4.198, 20.352], [0.816, 4.209, 20.165], [4.89, 9.619, 18.443], [4.364, 2.613, 14.846], [3.218, 5.948, 22.17], [8.792, 0.699, 20.364], [7.318, 0.697, 21.752], [8.464, 9.45, 22.182], [0.619, 4.061, 17.959], [0.822, 0.7, 20.168], [7.371, 5.95, 17.857], [0.768, 2.461, 22.119], [3.542, 0.699, 20.36], [7.151, 5.696, 14.739], [6.072, 7.69, 20.167], [8.794, 7.703, 20.371], [3.743, 9.63, 16.658], [7.692, 0.541, 16.527], [7.441, 9.384, 18.351], [6.065, 4.195, 20.159], [3.212, 2.453, 22.17], [5.134, 0.8, 16.402], [6.384, 0.663, 18.1], [10.185, 9.483, 18.46], [3.541, 2.725, 16.88], [0.824, 7.715, 20.176], [2.038, 2.502, 18.306], [8.788, 4.205, 20.359], [4.656, 5.948, 20.642], [8.459, 2.45, 22.17], [9.906, 5.953, 20.655], [2.068, 4.202, 21.748], [2.165, 5.831, 14.733], [6.071, 0.692, 20.164], [2.153, 9.417, 17.873], [6.021, 5.941, 22.12], [6.27, 7.748, 18.018], [10.23, 0.672, 16.469], [0.89, 7.723, 17.984], [8.596, 6.106, 16.126], [6.017, 2.448, 22.118], [6.976, 2.561, 15.142], [4.816, 7.838, 16.596], [2.074, 7.703, 21.758], [2.068, 0.702, 21.753], [4.896, 6.004, 18.59], [4.657, 9.449, 20.647], [8.464, 5.946, 22.18], [9.902, 2.454, 20.645], [10.654, 5.912, 18.581], [0.774, 9.461, 22.139], [4.652, 2.449, 20.641], [4.812, 2.416, 18.509], [9.886, 7.577, 16.731], [7.389, 7.917, 16.218], [8.754, 2.28, 16.505], [8.483, 9.961, 12.329], [7.314, 4.198, 21.747], [1.037, 0.709, 18.024], [9.91, 9.454, 20.659], [3.542, 7.701, 20.364], [6.281, 4.264, 18.144], [2.419, 0.979, 16.325], [2.213, 4.334, 16.592], [10.467, 0.796, 13.336], [5.138, 3.053, 10.317], [1.467, 4.217, 11.126], [0.91, 1.239, 14.916], [4.128, 5.845, 14.845], [2.419, 8.348, 10.95], [5.759, 7.258, 14.869], [8.694, 1.763, 11.688], [3.796, 10.179, 12.199], [7.813, 5.22, 12.895], [5.447, 4.339, 14.474], [9.32, 3.957, 12.893], [5.014, 4.251, 16.667], [7.276, 8.485, 12.054], [3.899, 6.0, 16.898], [0.525, 6.494, 11.364]]}, "run_times": ["melt and quench of 2 cells with the learned potential PET-MAD, 64 runs (160 atoms): 2,382 to 5,599 s each on 4 vCPUs (AMD EPYC, Intel Xeon).", "r²SCAN relaxation, 128 runs (160 atoms): 110 to 929 s each on 16 vCPUs (AMD EPYC, Intel Xeon).", "HSE06 single point, 4 runs (160 atoms): 426 to 671 s each on 16 vCPUs (AMD EPYC)."]}